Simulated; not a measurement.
{"formula": "YScGa", "space_group": "Pnma", "property": "relaxed structure and formation energy", "method": {"name": "r²SCAN", "program": "dft", "known_error": "On alloys and other crystals with few anions or none in our tests, it missed measured formation enthalpies by 0.05 eV per atom and volumes by 1.5% on average. Its competing phases and elements may have used any of our builds. Put on one zero, their energies agreed within 0.13 meV per atom in nine of ten, but about one magnetic run in fifty ended in another state."}, "notes": ["A learned potential took the relaxation's first steps, and DFT finished it. No distortion of lower symmetry was looked for, except any that an order of spins or orbitals brings, so the crystal may be unstable against one.", "The hull is built from a list of measured and predicted phases of these elements, in the same method. Most of those were relaxed by a learned potential and then loosely by DFT, which in a few left the potential's cell as it was.", "In our tests the cohesive energies of 22 transition metals missed by 0.4 eV per atom on average, and a compound carries its elements' errors in proportion.", "The states at the Fermi level are averaged over about 0.1 eV.", "The formation energy is relative to hcp Y (ferromagnetic in r²SCAN, unlike the real metal; the moments lower that metal by about 40 meV per Y atom), hcp Sc (ferromagnetic in r²SCAN, unlike the real metal; the moments lower that metal by about 40 meV per Sc atom) and α-Ga.", "r²SCAN can give a metal moments that are too large, or that the real one lacks, and can choose the wrong order."], "caution": "Some of these results are doubtful; see the notes after them.", "structure": {"cell": {"a": 7.64, "b": 4.248, "c": 8.865}, "sites": [["Y", "4c", 0.0302, 0.25, 0.1683], ["Sc", "4c", 0.1379, 0.25, 0.5622], ["Ga", "4c", 0.2662, 0.25, 0.8676]], "relaxed_in": "r²SCAN", "before_relaxation": {"source": "a guess, made by putting other elements into another crystal's structure, and relaxing or resizing it with learned potentials", "space_group": "Pnma", "cell": {"a": 7.633, "b": 4.605, "c": 8.221}, "sites": [["Y", "4c", 0.019, 0.25, 0.1773], ["Sc", "4c", 0.1489, 0.25, 0.5737], ["Ga", "4c", 0.2792, 0.25, 0.8945]]}}, "values": {"formation_energy_eV_per_atom": -0.576, "energy_above_hull_meV_per_atom": 0, "cohesive_energy_eV_per_atom": 4.24, "band_gap_eV": 0.0, "states_at_fermi_level_per_eV_per_atom": 0.57, "unenhanced_sommerfeld_coefficient_mJ_per_K2_per_mol_of_atoms": 1.33, "density_g_per_cm3": 4.7, "volume_Å3_per_atom": 23.97, "magnetic_order": "ferromagnetic", "kind_of_order_is_decided_in_this_method": true, "net_moment_μB_per_formula_unit": 1.1, "dimensions_of_bonding": 3, "is_polar": false, "nearest_neighbours_Å": {"Sc–Ga": 2.83, "Y–Ga": 3.12}, "neighbours": {"Y": "5 Ga (2 at 3.12, 2 at 3.17 and 1 at 3.22 Å), 6 Sc at 3.44 to 3.63 Å and 2 Y at 3.69 Å", "Sc": "4 Ga (2 at 2.83, 1 at 2.88 and 1 at 2.91 Å), 2 Sc at 3.19 Å and 6 Y at 3.44 to 3.63 Å [distorted cuboctahedron]", "Ga": "4 Sc (2 at 2.83, 1 at 2.88 and 1 at 2.91 Å) and 5 Y (2 at 3.12, 2 at 3.17 and 1 at 3.22 Å)"}, "lowest_mixture_of_other_formulas": [{"formula": "Y3Ga2", "space_group": "I4/mcm", "share_of_atoms": 0.556, "formation_energy_eV_per_atom": -0.653, "structure_is_from": "the Materials Project"}, {"formula": "Sc2Ga", "space_group": "P6_3/mmc", "share_of_atoms": 0.333, "formation_energy_eV_per_atom": -0.543, "structure_is_by_analogy": true}, {"formula": "Sc", "share_of_atoms": 0.111}], "energy_above_that_mixture_meV_per_atom": -31}, "notes_on_the_results": {"notes": ["Learned potentials relaxed some other structures of this formula and put them higher, and DFT didn't calculate them, so one may still be lower."]}, "run_times": {"relaxation_and_ground_state": ["The learned potential PET-MAD, first guess at the structure, which DFT may not use (12 atoms): 10 s on 4 vCPUs (AMD EPYC).", "r²SCAN single point, 2 runs (12 atoms): 15 s (168 k-points, light settings) and 17 s (45 k-points, spin-polarised) on 4 vCPUs (AMD EPYC).", "r²SCAN single point, 26 runs (spin-polarised): from 11 s (12 atoms, 168 k-points, light settings) to 97 s (24 atoms, 96 k-points, light settings) on 16 vCPUs, summing to 14 min.", "r²SCAN relaxation, 3 runs (12 atoms, 144 k-points, spin-polarised): from 24 s (2 steps) to 40 s (5 steps) on 16 vCPUs, summing to 1.7 min.", "r²SCAN single point with band energies (12 atoms, 320 k-points, bands at 170 k-points, spin-polarised): 26 s on 16 vCPUs (AMD EPYC).", "Together these used 4.3 vCPU-hours."]}}